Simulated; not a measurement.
{"formula": "CoNiSn6", "space_group": "C2/m", "property": "electric field gradients and quadrupole couplings", "method": {"name": "r²SCAN", "program": "our DFT code", "known_error": "In our tests on 74 crystals, 83 quadrupole couplings of various elements lay typically 10% from the measured ones, and within 25% four times in five, though small ones can be far off."}, "notes": ["The gradients are for atoms at rest. Vzz is the tensor's principal value of largest size. A coupling is the size of eQVzz/h, for the isotope's tabulated quadrupole moment Q (Stone, IAEA, INDC(NDS)-0833, 2021). A site's number counts its element's sites in the structure's order.", "Spin–orbit coupling is left out, which can move the gradients at and beside Sn. In our tests it moved some heavy elements' by next to nothing, and Bi's in Bi₂Se₃ by over half.", "The gradient at Ni is less sure than the known error says. In our repeats of gradients over 0.3 × 10²¹ V/m² that passed our other checks, our DFT code's and VASP's sizes differed by over a quarter at 17 of 48 sites of Ni and 12 of 44 of Ir, against 4% of all others.", "The remaining notes are on the crystal's structure and ground state.", "r²SCAN puts the magnetic metals Cr, Fe and Co too low in energy beside many of their compounds, so one that has been made can seem unstable, most of all where that element is among its competing phases. r²SCAN puts grey tin, the reference for Sn, about 0.1 eV per atom too far below white tin, the metal (against the real difference in Mehl et al., arXiv:2010.07168). So a metal's formation energy can be about 0.1 eV too high for each Sn atom, as our fit to measured intermetallics also finds, with a wide scatter. That changes its energy above the hull only where elemental Sn is a competing phase."], "caution": "Some of these results are doubtful; see the notes after them.", "values": {"sites": {"Co": {"Vzz_1e21_V_per_m2": 1.93, "asymmetry": 0.25, "Vzz_axis": "towards a neighbouring Sn", "isotope": "59Co", "quadrupole_coupling_size_MHz": 19.6, "highest_NQR_line_MHz": 4.17}, "Ni": {"Vzz_1e21_V_per_m2": 1.38, "asymmetry": 0.1, "isotope": "61Ni", "quadrupole_coupling_size_MHz": 5.39, "highest_NQR_line_MHz": 2.7}, "Sn1": {"Vzz_1e21_V_per_m2": -3.81, "asymmetry": 0.39}, "Sn2": {"Vzz_1e21_V_per_m2": -17.6, "asymmetry": 0.03}, "Sn3": {"Vzz_1e21_V_per_m2": 4.62, "asymmetry": 0.67}}}, "structure": {"cell": {"a": 12.929, "b": 4.422, "c": 7.658, "beta": 126.28}, "sites": [["Co", "2a", 0, 0, 0], ["Ni", "2d", 0, 0.5, 0.5], ["Sn", "4i", 0.0879, 0, 0.4201], ["Sn", "4i", 0.2494, 0, 0.2441], ["Sn", "4i", 0.4165, 0, 0.0823]], "relaxed_in": "r²SCAN", "starting_structure": "a calculated one from the Alexandria database"}, "ground_state": {"method": "r²SCAN", "program": "our DFT code", "energy_above_hull_meV_per_atom": 93, "magnetic_order": "none"}, "notes_on_the_results": {"notes": ["By Löwdin's projections, Co's d orbitals hold 8.11 electrons, and dxy + dx²−y² − (dxz + dyz)/2 − dz² is +0.03, with z along the axis of Vzz. These counts move charge from anions to cations, so they compare only between sites with like neighbours, and to about 0.03 electron. A positive imbalance makes Vzz more positive, but uneven p orbitals, which aren't counted, often outweigh it.", "At Ni, Sn1, Sn2 and Sn3, a coarser mesh of k-points may change the gradient by up to a quarter, or by 0.04 × 10²¹ V/m² where it is small.", "The remaining notes are on the crystal's structure and ground state.", "The crystal's relaxation began in space group P-1 with 8 atoms in the primitive cell, and ended within 0.03 Å of the higher symmetry of space group C2/m."]}, "run_times": {"this_property": ["Our DFT code, r²SCAN single point with electric field gradients, 2 runs (8 atoms): 26 s (1,320 k-points) and 2.3 min (2,520 k-points) on 16 vCPUs.", "Our DFT code, r²SCAN single point (8 atoms, 616 k-points): 46 s on 16 vCPUs (Intel Xeon).", "Together these used 56 vCPU-minutes."]}}